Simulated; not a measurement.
{"formula": "CuInW2O8", "space_group": "C2/c", "property": "doping limits", "method": {"name": "r²SCAN supercells of the charged native defects, at one k-point, corrected for their size, and set against HSE06's band edges", "program": "VASP 6.6.1, with our DFT code for the band edges and the permittivity, and pydefect 0.10.1 for the correction", "known_error": "Where two crystals' limits differed by 0.75 eV or more, the one with the lower value had reached the higher measured carrier density in 26 of 26 p-type pairs, mostly against three oxides, and 36 of 47 n-type ones, and in wide gaps the limits can be too hopeful by 0.7 eV or more."}, "notes": ["A limit is the Fermi level at which the first of these native defects costs nothing, and says nothing of whether a dopant dissolves or is shallow.", "The remaining notes are on the crystal's structure and ground state.", "r²SCAN puts Cu's and Ag's filled d levels too high, so such a compound's gap is typically 0.8 to 1.5 eV too narrow, and can close."], "structure": {"cell": {"a": 9.583, "b": 11.667, "c": 4.97, "beta": 91.46}, "sites": [["Cu", "4e", 0, 0.1554, 0.25], ["In", "4e", 0, 0.6619, 0.25], ["W", "8f", 0.2412, 0.0883, 0.7474], ["O", "8f", 0.1187, 0.1877, 0.5963], ["O", "8f", 0.1292, 0.3178, 0.1024], ["O", "8f", 0.1454, 0.4474, 0.5618], ["O", "8f", 0.1419, 0.0502, 0.0563]], "relaxed_in": "r²SCAN", "starting_structure": "a measured one from the Crystallography Open Database"}, "values": {"host_band_gap_eV": 1.68, "p_type_limit_above_valence_band_eV": 0.15, "n_type_limit_below_conduction_band_eV": 0.93, "growth_for_these_limits": "the best for each doping", "are_only_lower_bounds": true}, "ground_state": {"method": "r²SCAN", "program": "our DFT code", "energy_above_hull_meV_per_atom": 0, "magnetic_order": "none"}, "notes_on_the_results": {"notes": ["The limits are from vacancies of Cu, In, W and O; interstitial Cu, In, W and O; the antisites O on Cu, O on W, O on In, Cu on O, W on O, W on Cu, W on In, In on O, In on Cu, Cu on W, Cu on In and In on W. Of the sites of O, only three were calculated. Net charges are in brackets, with any spin. With its electrons paired, each is taken at its usual charges, or, if it has none, at growing charges of both signs, up to one that is too great for it, and beyond 4 only as far as its ions' full charges lead. Unpaired electrons are tried where one of those states has a level for them. A listed state needn't be the defect's stable one anywhere in the gap, and at a high charge may include carriers that the host traps beside it. The supercell has 96 atoms, and its images lie 9.9 Å apart. There, at one mean-value k-point, away from Γ, VASP relaxed 166 defect structures with PBEsol, and then, with r²SCAN, each defect's best at each charge that it held. A relaxation stops, often at its first step in the second functional, once it is predicted to gain under 4 meV more in the first or 8 meV in the second, and that gain is counted. One that runs out of steps may have up to 50 meV left. The size correction (after Kumagai and Oba) uses a static permittivity of 14 to 22 by axis.", "Aligned by the mean electrostatic potential, HSE06's valence-band top lies 0.67 eV below r²SCAN's, and its conduction-band bottom 0.21 eV above r²SCAN's, whose gap is 0.80 eV with the supercell's settings. These values leave out spin–orbit coupling, which hardly changes the ground state's gap. The chemical potentials are bounded by the crystal's competing phases, calculated in our DFT code with r²SCAN at 0 K, and by O₂ at 1000 K and 1 bar, with free energies from CODATA and the NIST-JANAF tables. Any lower form of its own formula is ignored.", "p-type limit: 0.15 eV, counted from the valence-band top into the gap. With the Fermi level there, In on Cu (2+) costs nothing. By HSE06's edges that is too near the edge to tell whether p-type doping is hindered. This is in the growth that favours p-type doping most, with chemical potentials, counted from the elements at 0 K, of −0.19 eV for Cu, −2.61 eV for In, −5.21 eV for W and −1.35 eV for O, in equilibrium with solid CuO from the Materials Project, solid WO₃ from the Materials Project and solid In₂WO₆ (structure by analogy).", "In that growth, with the Fermi level at the valence-band top, the formation energies, in the order in which the donors would pin it, are −0.29 eV for In on Cu (2+), 3.00 eV for W on Cu (5+), 1.85 eV for W on In (3+), 2.90 eV for W on Cu (4+, spin 1/2), 3.11 eV for W on Cu (3+, spin 1), 2.25 eV for W on In (2+, spin 1/2), 1.14 eV for In on Cu (+, spin 1/2), 3.50 eV for interstitial In (3+), 2.38 eV for the O vacancy (2+), 1.28 eV for interstitial Cu (+), 5.86 eV for interstitial W (4+), 10.27 eV for W on O (6+), 5.15 eV for In on O (3+), 3.80 eV for W on Cu (2+, spin 3/2), 10.06 eV for W on O (5+, spin 1/2), 4.23 eV for interstitial In (2+, spin 1/2), 9.31 eV for W on O (4+), 5.84 eV for In on O (2+, spin 1/2), 2.98 eV for the O vacancy (+, spin 1/2), 9.29 eV for W on O (3+, spin 1/2), 3.84 eV for Cu on O (+), 9.85 eV for W on O (2+), 5.28 eV for W on Cu (+, spin 1), 6.04 eV for interstitial In (+) and 7.13 eV for In on O (+). Where a defect costs more at a greater charge, by these energies it never takes that charge with the Fermi level in the gap. In on Cu (2+) has 6 O at 2.12 to 2.25 Å, where Cu had 6 O at 2.07 to 2.39 Å.", "n-type limit: 0.93 eV, counted from the conduction-band bottom into the gap. With the Fermi level there, the Cu vacancy (−) costs nothing. This is in the growth that favours n-type doping most, with chemical potentials, counted from the elements at 0 K, of 0.00 eV for Cu, −2.03 eV for In, −4.05 eV for W and −1.73 eV for O, in equilibrium with elemental Cu, solid WO₃ from the Materials Project and solid In₂WO₆ (structure by analogy).", "In that growth, with the Fermi level at the conduction-band bottom, the formation energies, in the order in which the acceptors would pin it, are −0.93 eV for the Cu vacancy (−), −1.61 eV for Cu on In (2−), −1.90 eV for the In vacancy (3−), −0.97 eV for In on W (3−), −0.47 eV for In on W (2−, spin 1/2), −0.09 eV for Cu on W (4−, spin 1/2), 0.48 eV for Cu on W (5−), 1.08 eV for the W vacancy (6−), 2.04 eV for the W vacancy (5−, spin 1/2), 1.04 eV for interstitial O (2−), 1.60 eV for O on In (3−), 4.11 eV for O on W (6−), 4.21 eV for O on W (5−, spin 1/2), 2.77 eV for O on Cu (3−), 4.87 eV for O on W (4−), 3.56 eV for O on Cu (−), 5.13 eV for Cu on O (−), 11.03 eV for W on O (2−), 8.76 eV for In on O (−) and 11.01 eV for W on O (−, spin 1/2). Where a defect costs more at a greater charge, by these energies it never takes that charge with the Fermi level in the gap. Around the Cu vacancy (−), its 6 nearest O (at first 2.07 to 2.39 Å away) move about 0.1 Å outwards.", "Interstitial W (6+), interstitial W (3+), interstitial W (5+), O on Cu (+), O on W (2+), O on In (+), Cu on O (3+), Cu on O (2+), W on O (8+), W on O (7+), In on O (5+), In on O (4+), O on Cu (2−), O on W (2−), O on W (3−), O on In (−) and Cu on In (−) are left out, since each doesn't hold that charge here, and takes electrons from the valence band or from distant atoms. O on W (8−), O on W (7−), O on In (5−), O on In (4−), Cu on O (3−), Cu on O (2−), W on O (4−), W on O (3−), In on O (3−), In on O (2−), In on W (5−) and In on W (4−) are left out, since each doesn't hold that charge here, and gives electrons to the conduction band or to distant atoms. O on W (+) is left out, since it gave no energy, so a limit may in truth lie deeper in the gap. Whether a defect holds a charge was tested only in PBEsol or r²SCAN, so a state that is left out might be held with the Fermi level between r²SCAN's band edge and HSE06's. The p-type limit lies beyond r²SCAN's own band edge, so such a state could pin the Fermi level sooner. A hole or an electron in a wide orbital that is made of a band's own states is taken to move with that band's edge from r²SCAN to HSE06. The formation energies above include that change, which is 0.21 eV for W on Cu (+, spin 1), 0.21 eV for In on Cu (+, spin 1/2), 0.67 eV for the W vacancy (5−, spin 1/2), 0.43 eV for Cu on O (−) and 0.43 eV for In on O (−)."]}, "run_times": {"this_property": ["Our DFT code, r²SCAN single point (24 atoms, 36 k-points): 14 s on 4 vCPUs (AMD EPYC).", "Our DFT code, HSE06 single point with band energies (24 atoms, 54 k-points, bands at 4 k-points): 4.3 min on 16 vCPUs (AMD EPYC).", "Our DFT code, r²SCAN single point with band energies (24 atoms, 90 k-points, bands at 4 k-points): 10 s on 16 vCPUs (AMD EPYC).", "Our DFT code, r²SCAN DFPT Γ-point phonons, permittivity and Born charges with their ground state (24 atoms, 80 k-points, further k-points of its own for the field's response): 4.9 min on 16 vCPUs (AMD EPYC).", "pydefect, finite-size charge corrections, 213 runs: 2 to 3 s each on 4 vCPUs, summing to 7.5 min.", "Its runs, timed or not, include those on the perfect crystal, and any on an element, but not those behind its hull of competing phases."]}}